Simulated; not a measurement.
{"formula": "Sr2Pt5Ge4", "space_group": "Fmmm", "property": "orbital make-up of the electronic states", "method": {"name": "r²SCAN, with Löwdin's projections of the states", "program": "our DFT code", "known_error": "In our tests on 61 crystals, our DFT code and VASP agreed within 0.05 eV on a centre and 1 point on a share nine times in ten, but another choice of orbitals often changes a share by 10 to 60% of itself, and typically moves a centre by 0.1 eV, or by 0.3 for an early metal's d and 0.7 for a metal's p."}, "notes": ["Our DFT code projects the states on free atoms' orbitals, made orthogonal by Löwdin's method, and our own script averages over energy, so counts and shares are approximate.", "A shell's centre is the mean energy of the middle 80% of its filled states, over all its element's atoms, and its marks are the means around their 10% and 90% points. Its count includes its share of the bonds, so a formally empty shell has one too.", "Energies are from the Fermi level, and states are counted down to −12 eV, or −17 for Ge 4s and Ge 4p. A shell may have gaps between its marks, so its centre is a mean and needn't be a level. Weight in a distant band can pull a mark far out, and the centre too.", "Densities of states are of both spins, and are converged to about 5%, except beside narrow peaks and in dips. Those at the Fermi level are averaged over about 0.1 eV, so beside a steep edge they take in its tail.", "The rest of the states lies in shells that aren't named, such as most elements' outer s, or in no orbital, as between the atoms. Most metals' empty p shells aren't projected on, so their neighbours' counts and shares take in part of that weight.", "The empty d shell of Sr is projected on for the shares, and not for the counts.", "The d shell of Sr is wide enough to take in part of the neighbours' states, so its weight at the Fermi level can be too high.", "These states are calculated without spin–orbit coupling, which would split Pt 5d."], "structure": {"cell": {"a": 5.599, "b": 10.414, "c": 15.157}, "sites": [["Sr", "8i", 0, 0, 0.3671], ["Pt", "4a", 0, 0, 0], ["Pt", "8e", 0.25, 0.25, 0], ["Pt", "8f", 0.25, 0.25, 0.25], ["Ge", "16m", 0, 0.162, 0.1258]], "relaxed_in": "r²SCAN", "starting_structure": "a calculated one from the Alexandria database"}, "values": {"filled_shells": {"Pt 5d": {"electrons_per_atom": 9.1, "centre_eV": -3.92, "lower_mark_eV": -6.1, "upper_mark_eV": -2.1}, "Ge 4s": {"electrons_per_atom": 1.5, "centre_eV": -9.31, "lower_mark_eV": -11.4, "upper_mark_eV": -2.5}, "Ge 4p": {"electrons_per_atom": 3.0, "centre_eV": -4.07, "lower_mark_eV": -7.0, "upper_mark_eV": -0.7}}, "states_at_the_fermi_level_per_eV_per_atom": 0.46, "mean_states_per_eV_per_atom_in_ranges_from_the_fermi_level": {"−1.5 to 0 eV": 0.37, "−0.3 to 0 eV": 0.46, "0 to 0.3 eV": 0.4, "0 to 1.5 eV": 0.41}, "shares_at_the_fermi_level_percent": {"Ge 4p": 36, "Pt 5d": 35, "Sr 4d": 14, "Ge 4s": 4, "the rest": 11}, "states_at_the_fermi_level_per_eV_per_atom_of_its_element": {"Sr 4d": 0.34, "Pt 5d": 0.35, "Ge 4s": 0.048, "Ge 4p": 0.45}}, "ground_state": {"method": "r²SCAN", "program": "our DFT code", "energy_above_hull_meV_per_atom": 81, "magnetic_order": "none"}, "notes_on_the_results": {"notes": ["Within 1.5 eV of the Fermi level the density of states, per eV and atom and averaged over about 0.1 eV, is highest (0.53) at +0.60 eV. Within 1.5 eV of the Fermi level it is lowest (0.24) at the lower end of that range."]}, "run_times": {"this_property": ["Our DFT code, r²SCAN single point with density of states, 2 runs (11 atoms, 8×8×8 k-mesh, 14×14×14 k-mesh for the density of states): 82 to 87 s each on 16 vCPUs (Intel Xeon).", "Of these, the runs added for the analysis of the shells (methods run: r²SCAN) used 22 vCPU-minutes.", "Of these, the runs added for the analysis of the Fermi level (methods run: r²SCAN) used 23 vCPU-minutes.", "A calculation may also rest on runs that weren't added for it."]}}